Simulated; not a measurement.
{"series": "The Σ3 (774)/(558)[1-10] asymmetric tilt boundary in bcc crystals", "what_changes": "the crystal", "about": "These values are gathered from the members' own records, and the series may have further members that aren't given here. A pair of members is compared in the methods that have both. The methods disagree on it if two put it in opposite orders, each by more than any stated margin, and it's otherwise too close to tell if one is within that margin. Signs are counted likewise. A percentage is null where the mean size is within the margin. Agreement between methods doesn't show that they're right.", "quantities": [{"quantity": "the boundary's energy, in J/m²", "methods_and_checks": ["DFT at 0 K in the DFT code, on the lowest form that a search with potentials found, but for any that was set aside. r²SCAN relaxed it, and PBEsol and RPBE are single points, scaled to their own bulk volumes. The parted faces keep the boundary's repeat, with no larger reconstruction, and may keep part of the boundary. This sort missed its lab check, of clean boundaries in metals. The median of three of our higher-energy boundaries stood for a polycrystal. The energies were measured hot, and ours are at 0 K. Works of separation are unchecked."], "members": [{"member": "Mo", "r²SCAN": 2.007, "PBEsol": 1.936, "RPBE": 1.773}, {"member": "Nb", "note": "With all its atoms free, the cleaved cell's thin grains or its second boundary changed, and r²SCAN's work of separation was 3.79 J/m². So the half of it around that boundary was held, which can leave the work a few per cent high. The grains are distorted even in their middles (an atom's neighbours lie up to 0.16 Å from their places), so the two boundaries interact. ", "r²SCAN": 1.251, "PBEsol": 1.329, "RPBE": 1.188}, {"member": "Ta", "note": "The grains are distorted even in their middles (an atom's neighbours lie up to 0.18 Å from their places), so the two boundaries interact. ", "r²SCAN": 1.32, "PBEsol": 1.374, "RPBE": 1.221}, {"member": "W", "r²SCAN": 2.517, "PBEsol": 2.385, "RPBE": 2.213}], "agreement": {"margin": 0.02, "all methods": {"on_each_member's_sign": {"agree": 4, "disagree": 0}, "on_each_pair's_order": {"agree": 6, "disagree": 0}}, "PBEsol against r²SCAN": {"on_each_member's_sign": {"agree": 4, "disagree": 0}, "on_each_pair's_order": {"agree": 6, "disagree": 0}, "mean_difference": -0.0178, "mean_absolute_difference_as_percent_of_the_mean_size": 4.7, "mean_absolute_difference_in_changes_between_members_as_percent_of_their_mean_size": 16.8}, "RPBE against r²SCAN": {"on_each_member's_sign": {"agree": 4, "disagree": 0}, "on_each_pair's_order": {"agree": 6, "disagree": 0}, "mean_difference": -0.175, "mean_absolute_difference_as_percent_of_the_mean_size": 9.9, "mean_absolute_difference_in_changes_between_members_as_percent_of_their_mean_size": 19.1}}}, {"quantity": "the work of separation, in J/m²", "methods_and_checks": ["DFT at 0 K in the DFT code, on the lowest form that a search with potentials found, but for any that was set aside. r²SCAN relaxed it, and PBEsol and RPBE are single points, scaled to their own bulk volumes. The parted faces keep the boundary's repeat, with no larger reconstruction, and may keep part of the boundary. This sort missed its lab check, of clean boundaries in metals. The median of three of our higher-energy boundaries stood for a polycrystal. The energies were measured hot, and ours are at 0 K. Works of separation are unchecked."], "members": [{"member": "Mo", "r²SCAN": 4.5, "PBEsol": 4.82, "RPBE": 3.9}, {"member": "Nb", "note": "With all its atoms free, the cleaved cell's thin grains or its second boundary changed, and r²SCAN's work of separation was 3.79 J/m². So the half of it around that boundary was held, which can leave the work a few per cent high. The grains are distorted even in their middles (an atom's neighbours lie up to 0.16 Å from their places), so the two boundaries interact. ", "r²SCAN": 3.8, "PBEsol": 3.98, "RPBE": 3.25}, {"member": "Ta", "note": "The grains are distorted even in their middles (an atom's neighbours lie up to 0.18 Å from their places), so the two boundaries interact. ", "r²SCAN": 4.58, "PBEsol": 4.62, "RPBE": 3.92}, {"member": "W", "r²SCAN": 5.25, "PBEsol": 5.48, "RPBE": 4.6}], "agreement": {"margin": 0.04, "all methods": {"on_each_member's_sign": {"agree": 4, "disagree": 0}, "on_each_pair's_order": {"agree": 5, "disagree": 1}}, "PBEsol against r²SCAN": {"on_each_member's_sign": {"agree": 4, "disagree": 0}, "on_each_pair's_order": {"agree": 5, "disagree": 1}, "mean_difference": 0.193, "mean_absolute_difference_as_percent_of_the_mean_size": 4.2, "mean_absolute_difference_in_changes_between_members_as_percent_of_their_mean_size": 20.1}, "RPBE against r²SCAN": {"on_each_member's_sign": {"agree": 4, "disagree": 0}, "on_each_pair's_order": {"agree": 5, "disagree": 0, "too_close_to_tell": 1}, "mean_difference": -0.615, "mean_absolute_difference_as_percent_of_the_mean_size": 13.6, "mean_absolute_difference_in_changes_between_members_as_percent_of_their_mean_size": 8.6}}}, {"quantity": "the excess volume, in Å³/Å²", "methods_and_checks": ["DFT at 0 K in the DFT code, on the lowest form that a search with potentials found, but for any that was set aside. r²SCAN relaxed it, and PBEsol and RPBE are single points, scaled to their own bulk volumes. The parted faces keep the boundary's repeat, with no larger reconstruction, and may keep part of the boundary. This sort missed its lab check, of clean boundaries in metals. The median of three of our higher-energy boundaries stood for a polycrystal. The energies were measured hot, and ours are at 0 K. Works of separation are unchecked."], "members": [{"member": "Mo", "r²SCAN": 0.27}, {"member": "Nb", "note": "With all its atoms free, the cleaved cell's thin grains or its second boundary changed, and r²SCAN's work of separation was 3.79 J/m². So the half of it around that boundary was held, which can leave the work a few per cent high. The grains are distorted even in their middles (an atom's neighbours lie up to 0.16 Å from their places), so the two boundaries interact. ", "r²SCAN": 0.15}, {"member": "Ta", "note": "The grains are distorted even in their middles (an atom's neighbours lie up to 0.18 Å from their places), so the two boundaries interact. ", "r²SCAN": 0.15}, {"member": "W", "r²SCAN": 0.33}]}]}